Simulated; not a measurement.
{"what": "the Si 2p and O 1s XPS lines at a defect", "defect": "interstitial H", "place": "0.6 Å into the amorphous SiO₂ from interface 1, Si(001) under SiO₂", "stack": "SiO₂ on Si(001) (model 3)", "series": ["XPS lines: interstitial H beside site 208 in a stack of SiO₂ on Si(001) (model 3), and in stacks of the same bonding, by the channel's share of Ge", "XPS lines: interstitial H beside site 208 in a stack of SiO₂ on Si(001) (model 3), and in stacks of the same bonding, by the stack's biaxial strain"], "model": "The clean cell has 208 atoms and is 10.9 × 10.9 Å in the plane. It repeats 18 Å of Si and 12 Å of amorphous SiO₂, with no vacuum. In the plane the Si has r²SCAN's lattice constant (a = 5.444 Å). The film is one small, fully bonded network of about 2.2 g/cm³, which stands in for the glass. The channel's atoms with one, two and three bonds to O number 2, 5 and 2 at interface 1, and 2, 5 and 0 at interface 2. The cell is one of 48 networks that were annealed by switching bonds under a model of springs, with six H atoms on chosen sorts of site. The learned potential PET-MAD relaxed the lowest, and r²SCAN chose among eight for a low energy, a clean gap, a small field in the channel and a usual density. The cell was aged until 47 anneals and pushes with PET-MAD proposed nothing that r²SCAN put 0.01 eV lower. r²SCAN then relaxed its atoms and its period. A real interface has many local structures, and this is only one. The disorder of so small a cell leaves a built-in field of about 0.5 V/nm in the film, in HSE06, which shifts its levels with depth.", "method": "XPS binding energies by ΔSCF in VASP 6.6.1, with plane waves to 420 eV and PAW potentials, in the screened hybrid HSE06, the meta-GGA r²SCAN and the GGA PBEsol, each self-consistent. A binding energy is the total energy with one core electron taken from one atom, less the ground state's, with the atoms held. The valence electrons relax about the hole. The hole is spherical and has no spin, and the other core electrons are frozen, so there are no multiplets, spin–orbit splittings, satellites or widths. The structures were relaxed beforehand in our DFT code's HSE06. The runs have the one k-point (¼, ¼, ¼). The electron leaves the cell, and the hole's periodic images are removed by this study's own solution of Komsa and Pasquarello's model, with the layers' calculated optical permittivities. That leaves a lone hole at its nearest interface, with the thick layer on each side going on for ever, and with any layer of under 8.5 Å between them as it is. No layer has free carriers. The defect has the lowest form that a search found near its site, from starts that were built by rule or proposed by learned potentials. It's named as it was built, and its bonds show what it became. Only a few of the added and near atoms have a hole. Most near ones were picked for a bond to an added atom or for the largest change of their potential in our DFT code, so they aren't typical. Each charge has the spin that a search for lower electronic states found in our DFT code, and keeps it with the hole. Of the charges that stayed at the defect, those given are up to three that HSE06 has lowest as the Fermi level crosses the gap of Si, with the one at its top, and the neutral one of a bare O vacancy. None under −4 was tried, and those over +4 only for some impurities and added protons. The defect's own images are removed by that model too, with static permittivities, and its cell is lined up with the clean stack at the far atoms. The PAW files are H, O and Si_GW. VASP's warning from BRMIX comes once, as a charged cell's run starts from neutral atoms' densities, and is harmless there. Where mixing didn't settle, a run went on by direct minimisation, and any error from FEXCP is that first try's.", "known_errors": "Against measurements, this study's HSE06 values (r²SCAN's at metals) were off on average by 0.32 eV (28.4%) in 55 shifts of atoms at interfaces or defects (with the right sign in 50 of the 51 of 0.3 eV or more), 0.33 eV (12.1%) in 16 shifts between layers (with the right sign in 16 of the 16 of 0.3 eV or more) and 0.42 eV (42% of a typical shift of 1 eV) in 38 lines counted from another element's or from a metal's Fermi level. Our marks are 25% with nine right signs in ten for each of the first two groups, and 0.5 eV for the third. By those, the first misses. Without GeO₂'s values, whose miss led us to change Ge's PAW file, the first group was 0.29 eV (26.6%) off, and the first misses. 49 more measured values have no calculated one. A measured peak's assignment to a bonding is itself often inferred, and some were measured on another shell, as Ga's and Ge's 3d. Of the shifts in the first two groups, Si's 36 were 0.20 eV (10.8%) off; O's 12 were 0.50 eV (32.1%) off. As a test of the frozen core, HSE06's shifts between gas molecules were set against all-electron ΔSCF in PySCF: Si 2p was, on average over 5 shifts, 0.26 eV (12%) too large; O 1s was, on average over 15 shifts, 0.02 eV (1%) off. In r²SCAN, a cell of twice the area moved six shifts in three clean stacks by up to 0.04 eV (4% of a shift of 1 eV), and a 4 × 4 mesh of k-points by up to 0.01. A shift between two layers includes this model's interface dipole. Its error can only be judged from the band offsets, which have the functional's own error too. In our DFT code's HSE06 its barrier for holes from Si into amorphous SiO₂, as a mean over its interfaces, is 0.69 eV (15%) under the median of 4 laboratories' measurements. Over this study's defects the size checks average 0.02, 0.03 and 0.07 eV at charges 0, ±1 and ±2 (about 9, 3 and 6% of the initial-state changes), though far-reaching forms have none. At ±3 and ±4, where few have one, the correction for the defect's images averages 0.4 eV (25%). No higher charge has one, so those are the least sure. ", "notes": ["With the defect in charge +1, 4 bonds beyond the defect's own atoms have formed or broken, so the changes include a rearrangement of the stack.", "With the defect in charge 0, 5 bonds beyond the defect's own atoms have formed or broken, so the changes include a rearrangement of the stack.", "An unpaired electron splits the lines of the atoms that it lies on, and the values are of the mean.", "A hole and its periodic images can pull an empty level under the filled ones, and the lowest state then has electrons in that level, which sudden photoemission need not put there. Where that happened or was likely, or the run didn't settle, the value is instead that of the state which direct minimisation reaches from the ground state's orbitals, with no empty bands, of which VASP warns. That is so in r²SCAN and PBEsol for O107 in charge +1."], "conventions": "A shift is positive where the binding energy is higher, and counts from a layer's mean line in the clean stack: Si 2p from that of the Si and O 1s from that of the amorphous SiO₂. A mean line is that of the layer's regular inner atoms, with their mean initial state and the mean screening of up to three of them. A shift's initial-state part is that of the core's Kohn–Sham level in the ground state, and its final-state part is the rest, which comes from how the hole is screened. Each binding energy is calculated as a difference from the same line in a gas, and put on an absolute scale by the measured Si 2p at 107.3 eV in SiH₄ (as given in Ozaki, arXiv:1607.05544, 2016) and O 1s at 539.9 eV in H₂O (as given in Huang, J. Chem. Theory Comput., 20, 7990, 2024). A shift uses no measured value. The valence edge of Si is its bulk's, at the layer's middle in the clean stack, in each functional's own bands, and a crystal's includes spin–orbit coupling. Its distance from this cell's last filled level is our DFT code's, with r²SCAN's for PBEsol. A measurement from the Fermi level is higher by that level's height over the edge. An IAO charge is an atom's charge in our DFT code's intrinsic atomic orbitals, in HSE06, without the hole. Atoms keep their numbers in the clean stack. A depth counts from the plane that divides two layers, which an interface's own atoms can lie on either side of. Both interfaces are Si(001) under SiO₂. Added atoms follow the last. A change is an atom's binding energy with the defect, less its own in the clean stack. Places in Å count from the defect's centre, with z across the layers. A size check is what a cell of twice the area, relaxed again, would add to a line's initial-state part, going by the potential at that atom in our DFT code's HSE06. The values don't include it.", "mean_lines_of_the_clean_stack": [{"line": "Si 2p", "layer": "Si", "inner_atoms": 72, "of_which_a_hole_counts_in_the_mean": 1, "shift_eV": "the zero", "Si 2p binding energy from the valence edge of Si, eV": {"HSE06": 99.15, "r²SCAN": 99.28, "PBEsol": 99.6}, "standard_deviation_of_their_initial_state_shifts_in_PBEsol_eV": 0.08, "slope_of_the_layer's_initial_state_shifts_along_z_in_PBEsol_eV_per_nm": -0.02, "part of the line that is screening by the other layers, in the continuum model, eV": 0.02}, {"line": "Si 2p", "layer": "amorphous SiO₂", "inner_atoms": 17, "of_which_a_hole_counts_in_the_mean": 3, "shift_eV": {"HSE06": 4.18, "r²SCAN": 4.29, "PBEsol": 3.9}, "Si 2p binding energy from the valence edge of Si, eV": {"HSE06": 103.33, "r²SCAN": 103.57, "PBEsol": 103.5}, "standard_deviation_of_their_initial_state_shifts_in_PBEsol_eV": 0.23, "slope_of_the_layer's_initial_state_shifts_along_z_in_PBEsol_eV_per_nm": 0.71, "part of the line that is screening by the other layers, in the continuum model, eV": -0.23}, {"line": "O 1s", "layer": "amorphous SiO₂", "inner_atoms": 27, "of_which_a_hole_counts_in_the_mean": 3, "shift_eV": "the zero", "O 1s binding energy from the valence edge of Si, eV": {"HSE06": 532.31, "r²SCAN": 532.62, "PBEsol": 532.79}, "standard_deviation_of_their_initial_state_shifts_in_PBEsol_eV": 0.16, "slope_of_the_layer's_initial_state_shifts_along_z_in_PBEsol_eV_per_nm": 0.71, "part of the line that is screening by the other layers, in the continuum model, eV": -0.23}], "the_same_atoms_in_the_clean_stack": [{"atom": "Si97", "place": "0.5 Å into the Si from interface 1", "bonds_angstrom": {"O197": 1.616, "O107": 1.618, "O108": 1.627, "Si102": 2.335}, "iao_charge": 1.45, "Si 2p shift, eV": {"HSE06": 2.18, "r²SCAN": 2.26, "PBEsol": 1.99}, "parts_of_PBEsol's_shift_eV": {"initial_state": 0.84, "final_state": 1.15}}, {"atom": "O107", "place": "1.6 Å into the Si from interface 1", "bonds_angstrom": {"Si97": 1.618, "Si89": 1.638}, "bond_angles_degrees": [131], "iao_charge": -0.92, "O 1s shift, eV": {"HSE06": -1.6, "r²SCAN": -1.6, "PBEsol": -1.56}, "parts_of_PBEsol's_shift_eV": {"initial_state": -0.23, "final_state": -1.33}}], "with_the_defect": [{"charge": "+1", "net_spin_moment_mu_B": 0, "Fermi levels at which our DFT code's HSE06 has it lowest of the charges that stayed at the defect, in eV over the valence edge of Si where that layer comes nearest, in a gap of 1.13 eV": [0.0, 0.82], "place": "0.5 Å into the amorphous SiO₂ from interface 1", "new_bonds_angstrom": {"Si90–O107": 1.84, "Si97–H209": 1.46, "Si98–O108": 1.64}, "broken_bonds_angstrom": {"Si90–Si98": 3.11, "Si97–O108": 3.12}, "atoms_with_a_hole": [{"atom": "Si97", "which": "bonded to the added H", "place": "0.2 Å into the Si from interface 1", "bonds_angstrom": {"H209": 1.465, "O197": 1.624, "O107": 1.756, "Si102": 2.313}, "iao_charge": 1.08, "Si 2p shift, eV": {"HSE06": 2.83, "r²SCAN": 2.86, "PBEsol": 2.49}, "parts_of_PBEsol's_shift_eV": {"initial_state": 1.48, "final_state": 1.01}, "change_eV": {"HSE06": 0.65, "r²SCAN": 0.6, "PBEsol": 0.5}, "parts_of_PBEsol's_change_eV": {"initial_state": 0.64, "final_state": -0.14}, "size_check_eV": 0.01}, {"atom": "O107", "which": "2.6 Å from the defect's centre", "place": "1.6 Å into the Si from interface 1", "bonds_angstrom": {"Si97": 1.756, "Si90": 1.843, "Si89": 1.884}, "bond_angles_degrees": [112, 113, 130], "iao_charge": -0.79, "O 1s shift, eV": {"HSE06": 0.58, "r²SCAN": 0.53, "PBEsol": 0.38}, "parts_of_PBEsol's_shift_eV": {"initial_state": 2.22, "final_state": -1.84}, "change_eV": {"HSE06": 2.18, "r²SCAN": 2.13, "PBEsol": 1.94}, "parts_of_PBEsol's_change_eV": {"initial_state": 2.44, "final_state": -0.5}, "size_check_eV": 0.01}], "near_atoms_angstrom": {"H209": [0.0, 0.0, 0.0], "Si97": [-1.14, -0.62, -0.67], "O108": [1.68, 0.22, -1.7], "O197": [-1.79, -1.76, 0.29], "O107": [-0.45, -1.48, -2.04], "O177": [-1.17, -0.4, 2.38], "O208": [1.07, 2.61, -0.79], "Si90": [0.83, -0.47, -2.9], "Si98": [2.32, 1.63, -1.16], "O157": [1.42, -0.03, 2.75], "Si102": [-2.72, 0.86, -1.48], "Si138": [-1.9, -1.75, 1.92], "Si124": [-0.06, 0.33, 3.31], "O203": [3.17, 1.25, 0.15], "H109": [-3.18, 1.37, -0.18], "H106": [1.26, -3.25, -0.67], "O166": [-0.27, 1.95, 3.18]}, "PBEsol's initial-state changes of the near atoms' lines, with no hole, eV": {"Si97 2p": 0.64, "O108 1s": 0.71, "O197 1s": 0.62, "O107 1s": 2.44, "O177 1s": 0.45, "O208 1s": 0.42, "Si90 2p": 1.43, "Si98 2p": 0.92, "O157 1s": 0.32, "Si102 2p": 0.34, "Si138 2p": 0.37, "Si124 2p": 0.37, "O203 1s": 0.3, "O166 1s": 0.24}}, {"charge": "0", "net_spin_moment_mu_B": 1, "hirshfeld_spins_in_dft's_HSE06": {"Si89": 0.49}, "Fermi levels at which our DFT code's HSE06 has it lowest of the charges that stayed at the defect, in eV over the valence edge of Si where that layer comes nearest, in a gap of 1.13 eV": [0.82, 1.13], "place": "0.6 Å into the amorphous SiO₂ from interface 1", "new_bonds_angstrom": {"Si90–O107": 1.65, "Si97–H209": 1.48, "Si98–O108": 1.61}, "broken_bonds_angstrom": {"Si89–O107": 2.72, "Si90–Si98": 3.07, "Si97–O108": 3.28}, "atoms_with_a_hole": [{"atom": "Si97", "which": "bonded to the added H", "place": "0.2 Å into the Si from interface 1", "bonds_angstrom": {"H209": 1.478, "O197": 1.636, "O107": 1.651, "Si102": 2.315}, "iao_charge": 1.13, "Si 2p shift, eV": {"HSE06": 1.91, "r²SCAN": 1.98, "PBEsol": 1.73}, "parts_of_PBEsol's_shift_eV": {"initial_state": 0.64, "final_state": 1.09}, "change_eV": {"HSE06": -0.27, "r²SCAN": -0.27, "PBEsol": -0.26}, "parts_of_PBEsol's_change_eV": {"initial_state": -0.2, "final_state": -0.06}, "size_check_eV": -0.03}, {"atom": "O107", "which": "2.5 Å from the defect's centre", "place": "1.4 Å into the Si from interface 1", "bonds_angstrom": {"Si97": 1.651, "Si90": 1.653}, "bond_angles_degrees": [124], "iao_charge": -0.89, "O 1s shift, eV": {"HSE06": -1.3, "r²SCAN": -1.3, "PBEsol": -1.27}, "parts_of_PBEsol's_shift_eV": {"initial_state": 0.18, "final_state": -1.45}, "change_eV": {"HSE06": 0.29, "r²SCAN": 0.3, "PBEsol": 0.29}, "parts_of_PBEsol's_change_eV": {"initial_state": 0.4, "final_state": -0.11}, "size_check_eV": -0.02}], "near_atoms_angstrom": {"H209": [0.0, 0.0, 0.0], "Si97": [-0.89, -0.85, -0.82], "O107": [0.03, -1.54, -2.0], "O197": [-1.53, -2.02, 0.14], "O177": [-1.06, -0.73, 2.34], "O208": [1.24, 2.33, -0.95], "O108": [2.08, 0.0, -1.89], "O157": [1.55, -0.37, 2.61], "Si102": [-2.56, 0.5, -1.68], "Si98": [2.55, 1.42, -1.29], "Si124": [0.08, 0.0, 3.19], "Si138": [-1.73, -2.07, 1.75], "Si90": [1.08, -0.71, -2.96], "H109": [-3.08, 1.07, -0.43], "O166": [-0.12, 1.62, 3.04], "O203": [3.38, 1.06, 0.04], "Si99": [0.07, 3.32, -1.54]}, "PBEsol's initial-state changes of the near atoms' lines, with no hole, eV": {"Si97 2p": -0.2, "O107 1s": 0.4, "O197 1s": 0.02, "O177 1s": 0.05, "O208 1s": 0.13, "O108 1s": 0.03, "O157 1s": 0.1, "Si102 2p": -0.16, "Si98 2p": 0.39, "Si124 2p": 0.07, "Si138 2p": 0.0, "Si90 2p": 0.45, "O166 1s": 0.03, "O203 1s": 0.02, "Si99 2p": 0.08}}], "agreement_of_the_functionals_on_the_changes": {"margin": 0.1, "all methods": {"on_each_atom's_sign": {"agree": 4, "disagree": 0}, "on_each_pair's_order": {"agree": 6, "disagree": 0}}, "r²SCAN against HSE06": {"on_each_atom's_sign": {"agree": 4, "disagree": 0}, "on_each_pair's_order": {"agree": 6, "disagree": 0}, "mean_difference": -0.0225, "mean_absolute_difference_as_percent_of_the_mean_size": 3.2, "mean_absolute_difference_in_changes_between_atoms_as_percent_of_their_mean_size": 3.0}, "PBEsol against HSE06": {"on_each_atom's_sign": {"agree": 4, "disagree": 0}, "on_each_pair's_order": {"agree": 6, "disagree": 0}, "mean_difference": -0.095, "mean_absolute_difference_as_percent_of_the_mean_size": 11.8, "mean_absolute_difference_in_changes_between_atoms_as_percent_of_their_mean_size": 11.7}}, "median minutes for one hole on 32 CPUs, with each functional starting from the last one's orbitals": {"PBEsol": 2.3, "r²SCAN": 3.2, "HSE06": 12.0}, "run_times": ["single points of the ground state in VASP, in PBEsol, then r²SCAN, then HSE06, 3 runs (208 to 209 atoms): 1,449 to 2,877 s each on 32 vCPUs (AMD EPYC, Intel Xeon).", "single points with a core hole in VASP, in PBEsol, then r²SCAN, then HSE06, 13 runs (208 to 209 atoms): 867 to 2,706 s each on 32 vCPUs (AMD EPYC, Intel Xeon).", "single points with a core hole and no empty bands in VASP, from PBEsol's ground state, in PBEsol, then r²SCAN (209 atoms): 429 s on 32 vCPUs (AMD EPYC)."]}